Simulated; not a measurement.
{"material": "amorphous SiO₂/largely crystalline HfO₂ with an oxide layer of 50% Dy and 50% Ga", "family": "dipole layers between amorphous silica and largely crystalline hafnia", "design": {"dopant": "Ga", "codopant": "Dy", "share": 50}, "added_cations_1e14_per_cm2": {"Dy": 3.63, "Ga": 3.63}, "method": "Learned potentials made this structure. NEP89 quenched the two films, and PET-MAD relaxed them, and then, with every mass set to 25 u, melted the middle of the stack at 5000 K, held it at 3200 K for 4.5 ps, cooled it to 1400 K in 9 ps and then to 100 K, and relaxed it. r²SCAN in our DFT code at 500 eV (PAW, Γ point, dipole correction) then relaxed it for up to 12 steps, towards 0.12 eV/Å. Atoms tagged 0 stayed where the potentials put them, and those tagged 2 moved as one body. The undoped stacks' and crystalline oxides' values were calculated beforehand in our DFT code, with the same PAW files. A threshold shift is the vacuum step of a blank, which is the same stack with a layer of HfO₂, less this stack's. The learned potential is poor for open 4f shells, so it melted Y in place of Dy, and only the DFT relaxation tells the two apart. There Dy is trivalent, with its 4f electrons held in the core, so their levels are left out of the gap.", "check_against_measurements": "This method missed its check: for six elements, differences between mean shifts were 0.32 V off, where 0.25 was allowed and predicting no change gives 0.44. That supports a large change's direction, and not its size. The other quantities are unchecked. Measured with Dy alone, in other stacks: about −0.25 V from a 1 nm cap, of which an unknown share reached the interface (Van Elshocht et al., Journal of Vacuum Science and Technology B 27, 209, 2009). No measured shift was compared for Ga.", "limits": "There is no silicon channel, gate metal or fixed charge, and the layer was put at the interface by hand. The potentials have no explicit long-range electrostatics. PET-MAD's energies favour large dipoles more than r²SCAN's do, so it probably exaggerates differences between layers. The slab's free faces can set its gap. The melt's height is fixed by an assumed volume for each oxide, which the added thickness mostly repeats.", "note": "This is one small glass. Its step scatters from glass to glass by 0.6 to 1.2 V, depending on the layer, so only the mean of many is a prediction. A state's shares are as our DFT code divides it among the atoms, and another division would give other shares.", "caution": "Some of these results are doubtful; see the notes after them.", "zero_of_the_shifts": "The blank only adds HfO₂ to HfO₂, which should shift nothing, yet its vacuum step lies 0.26 ± 0.05 V from that of the stack with no layer, for an unknown cause. So the zero of these shifts is unsure by about that much, and those from the blank were mostly more negative than the measured ones. This layer's mean shift is negative from the blank and positive from the stack with no layer, so the calculation doesn't show which way it moves a threshold.", "threshold_shift_of_all_cells_V": {"mean": -0.204, "standard_error": 0.069, "cells": 127, "mean_from_the_stack_with_no_layer": 0.061}, "r2SCAN": {"vacuum_step_hafnia_less_silica_eV": -0.561, "slab_gap_eV": 4.076, "highest_filled_state_shares": {"Si": 0.0, "O": 0.95, "Hf": 0.04, "Ga": 0.0, "Dy": 0.0}, "lowest_empty_state_shares": {"Si": 0.09, "O": 0.62, "Hf": 0.08, "Ga": 0.17, "Dy": 0.04}, "threshold_shift_V": -1.461, "largest_force_left_eV_per_angstrom": 0.058, "dopants": {"Dy": {"effective_coordination_number": 5.42, "oxygen_bond_angstrom": 2.277, "share_of_its_oxygens_on_Si": 0.57, "share_of_its_oxygens_on_Hf": 0.57}, "Ga": {"effective_coordination_number": 4.08, "oxygen_bond_angstrom": 1.867, "share_of_its_oxygens_on_Si": 0.5, "share_of_its_oxygens_on_Hf": 0.56}}, "Si_O_Si_bridges": 39, "oxygens_on_one_Si": 18, "O_O_bonds": 0}, "structure_from_the_learned_potentials": {"cell_angstrom": [10.5, 10.5, 29.0], "elements": "Si O Si O Si O Si Si O O O Si O Si O O O Si O O O O Si O Si O O O O Si O O O O O O Si Si Si Si Si O O O O O Si O O O O O O O O O Si O O O Si Si O O O Si O Si O O Si Si O O Hf Hf O O Hf O Hf O O O O Hf Hf O Hf O Hf O O Hf O O O O O Hf O Hf O O O O Hf O O O O Hf O O Hf O O Hf Hf O O Hf O Hf Hf O Hf O O O Hf O O O Hf O O O O O O Hf Hf O O O Ga O O Dy Ga O O O O O O O Dy Ga Ga Dy O Dy", "tags": "01010000111111011111110110011001001011101000011110000010000101001101001012122112212112211222111221112121111122121111221112221212122122122212122211111111111111111111", "positions_angstrom": [[3.743, 9.258, 7.386], [3.008, 7.306, 15.096], [0.996, 9.025, 6.545], [4.61, 3.236, 13.586], [5.669, 6.847, 7.552], [3.729, 0.395, 7.6], [1.188, 6.043, 6.226], [9.689, 3.949, 5.994], [4.756, 7.813, 12.702], [1.468, 5.233, 13.621], [0.055, 1.492, 12.635], [8.74, 1.302, 9.431], [1.574, 7.125, 9.927], [2.018, 5.584, 10.022], [6.398, 7.084, 8.978], [1.745, 4.827, 19.403], [4.25, 8.236, 20.09], [5.389, 3.864, 12.363], [0.5, 4.773, 10.035], [9.235, 0.175, 10.479], [4.846, 3.72, 10.877], [6.074, 10.463, 14.248], [3.985, 4.706, 6.347], [9.289, 3.969, 12.526], [7.619, 0.334, 14.274], [5.349, 4.508, 5.421], [6.988, 3.467, 7.255], [8.804, 2.659, 10.33], [1.952, 7.891, 12.585], [10.188, 5.199, 8.66], [9.614, 4.097, 7.621], [2.219, 10.382, 13.414], [8.946, 6.193, 8.944], [3.477, 3.138, 6.585], [2.972, 4.627, 9.139], [4.702, 2.614, 8.667], [1.841, 6.971, 16.16], [6.177, 6.994, 12.635], [3.72, 3.298, 9.82], [4.295, 1.884, 7.282], [8.133, 3.685, 11.39], [2.595, 9.152, 6.237], [4.532, 5.652, 7.597], [8.241, 4.316, 5.289], [0.747, 9.041, 8.156], [2.522, 2.552, 10.596], [1.125, 4.317, 14.885], [7.216, 7.161, 11.346], [10.388, 9.456, 12.554], [8.18, 1.117, 6.25], [0.695, 7.567, 5.878], [9.844, 1.242, 8.26], [0.072, 10.287, 6.057], [0.232, 5.026, 5.408], [1.681, 9.647, 10.691], [2.716, 5.594, 5.822], [6.854, 4.629, 6.103], [5.634, 1.477, 6.47], [7.288, 1.22, 8.661], [6.922, 7.13, 14.037], [9.772, 1.103, 6.608], [9.571, 0.266, 12.068], [5.046, 8.304, 7.05], [3.22, 8.6, 8.78], [7.509, 4.846, 10.456], [7.55, 6.374, 9.917], [6.85, 6.189, 6.613], [1.742, 8.651, 9.412], [0.929, 5.877, 7.836], [10.278, 2.436, 5.81], [1.506, 9.392, 12.312], [7.044, 1.832, 7.165], [7.048, 8.206, 19.242], [3.076, 2.896, 21.698], [5.278, 1.295, 18.262], [1.827, 6.388, 23.285], [5.93, 4.643, 23.709], [9.792, 6.498, 18.147], [2.924, 9.894, 19.614], [0.68, 4.639, 23.711], [1.827, 2.89, 23.285], [4.154, 3.011, 18.175], [8.325, 2.89, 21.699], [0.473, 0.62, 15.866], [9.5, 9.744, 17.887], [9.739, 8.138, 22.181], [7.077, 2.891, 23.285], [9.425, 4.547, 19.928], [0.409, 8.167, 18.487], [0.682, 8.139, 23.705], [4.489, 8.142, 22.18], [5.604, 9.892, 21.895], [4.184, 4.639, 20.093], [2.713, 3.006, 19.567], [7.238, 5.893, 17.703], [0.682, 1.141, 23.708], [8.324, 6.394, 21.698], [9.501, 1.041, 20.001], [9.38, 2.62, 18.007], [5.501, 4.628, 18.396], [3.123, 4.644, 23.657], [8.236, 6.282, 19.469], [0.353, 6.387, 21.895], [7.37, 4.538, 14.967], [1.692, 1.18, 19.861], [6.946, 4.605, 19.832], [8.242, 9.825, 19.598], [1.716, 8.113, 19.993], [0.355, 2.891, 21.895], [3.073, 9.89, 21.697], [2.138, 7.132, 17.746], [9.74, 4.639, 22.182], [1.54, 9.892, 18.096], [4.943, 1.098, 16.312], [6.578, 6.213, 15.834], [10.12, 3.991, 15.38], [8.374, 1.144, 23.656], [1.826, 9.889, 23.282], [3.175, 6.558, 13.102], [0.513, 7.991, 16.106], [1.573, 5.304, 16.149], [9.74, 1.141, 22.181], [5.931, 1.141, 23.71], [7.075, 6.391, 23.284], [8.075, 2.833, 19.482], [3.124, 8.141, 23.655], [3.0, 6.444, 19.615], [3.124, 1.142, 23.65], [4.61, 6.46, 18.39], [8.371, 4.642, 23.653], [4.489, 4.642, 22.182], [6.636, 2.889, 17.892], [8.375, 8.141, 23.657], [8.324, 9.892, 21.7], [0.374, 1.13, 18.302], [5.603, 2.891, 21.896], [3.074, 6.391, 21.698], [5.932, 8.143, 23.708], [4.199, 1.132, 20.016], [0.351, 9.89, 21.895], [1.494, 2.712, 17.876], [4.492, 1.141, 22.179], [7.078, 9.891, 23.286], [5.603, 6.393, 21.894], [5.388, 5.499, 12.63], [2.616, 5.366, 11.502], [8.688, 3.524, 14.306], [6.977, 0.857, 19.348], [8.442, 9.732, 15.126], [0.113, 4.446, 17.902], [5.389, 8.158, 18.382], [5.795, 8.06, 16.498], [8.136, 0.356, 12.739], [9.492, 8.163, 20.063], [7.849, 1.901, 14.799], [4.429, 9.804, 18.089], [5.175, 4.89, 16.274], [1.718, 2.882, 14.312], [4.66, 9.568, 15.465], [1.131, 1.127, 14.248], [9.978, 9.583, 15.977], [5.777, 2.917, 15.375], [6.896, 3.201, 12.316], [1.185, 3.466, 12.001]]}, "structure_after_r2SCAN": {"cell_angstrom": [10.5, 10.5, 29.0], "elements": "Si O Si O Si O Si Si O O O Si O Si O O O Si O O O O Si O Si O O O O Si O O O O O O Si Si Si Si Si O O O O O Si O O O O O O O O O Si O O O Si Si O O O Si O Si O O Si Si O O Hf Hf O O Hf O Hf O O O O Hf Hf O Hf O Hf O O Hf O O O O O Hf O Hf O O O O Hf O O O O Hf O O Hf O O Hf Hf O O Hf O Hf Hf O Hf O O O Hf O O O Hf O O O O O O Hf Hf O O O Ga O O Dy Ga O O O O O O O Dy Ga Ga Dy O Dy", "tags": "01010000111111011111110110011001001011101000011110000010000101001101001012122112212112211222111221112121111122121111221112221212122122122212122211111111111111111111", "positions_angstrom": [[3.743, 9.258, 7.386], [2.824, 6.989, 15.055], [0.996, 9.025, 6.545], [4.523, 2.987, 13.446], [5.669, 6.847, 7.552], [3.729, 0.395, 7.6], [1.188, 6.043, 6.226], [9.689, 3.949, 5.994], [4.757, 7.657, 12.994], [1.424, 4.922, 13.576], [0.019, 1.237, 12.569], [8.739, 1.219, 9.421], [1.592, 7.064, 9.904], [1.987, 5.51, 10.025], [6.398, 7.084, 8.978], [1.501, 4.394, 19.248], [3.991, 7.785, 19.92], [5.331, 3.723, 12.315], [0.47, 4.724, 10.024], [9.231, 0.014, 10.378], [4.812, 3.756, 10.815], [5.965, 10.236, 14.024], [3.985, 4.706, 6.347], [9.247, 3.797, 12.52], [7.518, 0.042, 14.108], [5.349, 4.508, 5.421], [6.988, 3.467, 7.255], [8.836, 2.546, 10.344], [2.009, 7.684, 12.511], [10.188, 5.199, 8.66], [9.614, 4.097, 7.621], [2.159, 10.116, 13.45], [8.946, 6.193, 8.944], [3.477, 3.138, 6.585], [2.929, 4.583, 9.097], [4.702, 2.614, 8.667], [1.637, 6.629, 16.086], [6.163, 6.823, 12.721], [3.686, 3.27, 9.792], [4.295, 1.884, 7.282], [8.116, 3.584, 11.356], [2.595, 9.152, 6.237], [4.532, 5.652, 7.597], [8.241, 4.316, 5.289], [0.747, 9.041, 8.156], [2.508, 2.468, 10.531], [1.029, 3.996, 14.831], [7.103, 7.041, 11.364], [10.355, 9.195, 12.459], [8.18, 1.117, 6.25], [0.695, 7.567, 5.878], [9.844, 1.242, 8.26], [0.072, 10.287, 6.057], [0.232, 5.026, 5.408], [1.687, 9.555, 10.707], [2.716, 5.594, 5.822], [6.854, 4.629, 6.103], [5.634, 1.477, 6.47], [7.288, 1.22, 8.661], [7.031, 6.797, 14.039], [9.772, 1.103, 6.608], [9.549, 0.023, 11.976], [5.046, 8.304, 7.05], [3.22, 8.6, 8.78], [7.558, 4.774, 10.417], [7.529, 6.323, 9.921], [6.85, 6.189, 6.613], [1.74, 8.599, 9.403], [0.929, 5.877, 7.836], [10.278, 2.436, 5.81], [1.487, 9.168, 12.297], [7.044, 1.832, 7.165], [6.776, 7.777, 19.054], [2.804, 2.443, 21.536], [5.013, 0.841, 18.08], [1.556, 5.935, 23.122], [5.659, 4.19, 23.546], [9.55, 6.079, 18.002], [2.662, 9.455, 19.461], [0.409, 4.186, 23.548], [1.556, 2.437, 23.122], [3.901, 2.556, 17.987], [8.054, 2.437, 21.536], [0.252, 0.254, 15.774], [9.233, 9.314, 17.733], [9.468, 7.685, 22.018], [6.806, 2.438, 23.122], [9.167, 4.108, 19.758], [0.143, 7.748, 18.388], [0.411, 7.686, 23.542], [4.218, 7.689, 22.018], [5.333, 9.439, 21.732], [3.933, 4.188, 19.919], [2.473, 2.56, 19.401], [7.011, 5.454, 17.556], [0.411, 0.688, 23.545], [8.053, 5.941, 21.535], [9.226, 0.602, 19.839], [9.128, 2.2, 17.846], [5.239, 4.174, 18.227], [2.852, 4.191, 23.494], [7.988, 5.848, 19.319], [0.082, 5.934, 21.732], [7.202, 4.164, 14.882], [1.432, 0.752, 19.711], [6.686, 4.156, 19.661], [7.962, 9.388, 19.445], [1.443, 7.678, 19.887], [0.084, 2.438, 21.732], [2.802, 9.437, 21.534], [1.921, 6.787, 17.66], [9.468, 4.186, 22.019], [1.262, 9.46, 17.968], [4.741, 0.646, 16.121], [6.364, 5.812, 15.736], [10.016, 3.65, 15.29], [8.103, 0.691, 23.494], [1.555, 9.436, 23.119], [3.133, 6.296, 13.13], [0.295, 7.592, 15.962], [1.428, 4.963, 16.099], [9.469, 0.688, 22.018], [5.66, 0.688, 23.547], [6.804, 5.938, 23.121], [7.816, 2.389, 19.308], [2.853, 7.688, 23.492], [2.756, 6.006, 19.464], [2.852, 0.69, 23.487], [4.375, 6.018, 18.219], [8.1, 4.189, 23.49], [4.218, 4.189, 22.019], [6.384, 2.449, 17.689], [8.104, 7.688, 23.494], [8.052, 9.439, 21.536], [0.12, 0.713, 18.161], [5.332, 2.438, 21.733], [2.803, 5.938, 21.535], [5.661, 7.691, 23.545], [3.939, 0.698, 19.848], [0.08, 9.437, 21.732], [1.25, 2.283, 17.721], [4.22, 0.688, 22.016], [6.806, 9.438, 23.123], [5.332, 5.94, 21.731], [5.298, 5.354, 12.683], [2.568, 5.216, 11.487], [8.571, 3.226, 14.238], [6.714, 0.418, 19.156], [8.284, 9.409, 14.957], [-0.128, 4.026, 17.78], [5.11, 7.739, 18.195], [5.538, 7.662, 16.306], [8.092, 0.083, 12.592], [9.205, 7.721, 19.913], [7.751, 1.588, 14.662], [4.161, 9.377, 17.949], [4.952, 4.461, 16.1], [1.641, 2.575, 14.272], [4.525, 9.179, 15.119], [1.014, 0.846, 14.242], [9.782, 9.188, 15.861], [5.641, 2.488, 15.259], [6.839, 3.076, 12.206], [1.107, 3.252, 11.951]]}, "notes_on_the_results": {"known_limit": "Where our DFT code holds a lanthanide's 4f shell in the core, it uses pslibrary's PAW files with an added f projector. That projector was set by agreement with VASP, so a repeat in VASP isn't wholly independent. "}, "run_times": ["melt and quench of 2 cells with the learned potential PET-MAD, 64 runs (164 atoms): 2,379 to 7,115 s each on 4 vCPUs (AMD EPYC, Intel Xeon).", "r²SCAN relaxation in our DFT code, 128 runs (164 atoms): 133 to 1,207 s each on 16 vCPUs (AMD EPYC, Intel Xeon).", "HSE06 single point in our DFT code, 4 runs (164 atoms): 446 to 975 s each on 16 vCPUs (AMD EPYC, Intel Xeon)."]}